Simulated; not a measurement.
{"formula": "ZnIn2TeS3", "space_group": "P1", "property": "electronic permittivity and Born charges", "method": {"name": "HSE06 perturbation theory, with the ions held, on the structure from r²SCAN+rVV10", "program": "dft", "known_error": "In our tests of HSE06 on 19 crystals without moments, the electronic permittivity was typically 2% from the measured one, and at worst 35% too low."}, "notes": ["The indices and the reflectance, at normal incidence, hold well below the gap and above the vibrations, and the polarisability is by Clausius and Mossotti's relation. A single permittivity is a mean over directions, and the single index and the reflectance follow from the mean electronic permittivity. The principal indices are listed lowest first, and the birefringence is their spread.", "Tensors have x along a and y in the plane of a and b, and a Born tensor is that of the atom at its site's listed position, with a row for each direction of the field. An element's sites are numbered in the structure's order.", "The structure's stability wasn't tested in HSE06.", "The values leave out spin–orbit coupling.", "The remaining notes are on the crystal's structure and ground state.", "The gap in r²SCAN+rVV10 is typically 20 to 30% too narrow, by our tests."], "caution": "Some of these results are doubtful; see the notes after them.", "values": {"electronic_permittivity": 6.09, "refractive_index": 2.47, "principal_refractive_indices": [2.445, 2.471, 2.484], "birefringence": 0.038, "reflectance_below_the_gap": 0.179, "electronic_polarisability_Å3_per_formula_unit": 27.5, "electronic_permittivity_tensor": [[6.03, 0.05, 0.04], [0.05, 6.1, -0.06], [0.04, -0.06, 6.12]], "born_charges_e": [{"site": "Zn", "mean": 2.06, "tensor": [[2.2, 0.36, 0], [-0.38, 2.09, 0.06], [-0.09, 0.07, 1.89]]}, {"site": "In1", "mean": 2.83, "tensor": [[2.82, -0.55, 0.11], [0.46, 2.99, -0.02], [0.15, -0.07, 2.68]]}, {"site": "In2", "mean": 2.84, "tensor": [[2.57, 0.21, -0.04], [-0.19, 2.6, -0.02], [0.13, 0.09, 3.35]]}, {"site": "Te", "mean": -1.22, "tensor": [[-1.28, 0.44, -0.4], [0.51, -1.12, -0.47], [-0.32, -0.36, -1.26]]}, {"site": "S1", "mean": -2.13, "tensor": [[-2.05, -0.37, -0.49], [-0.43, -2.1, 0.32], [-0.46, 0.5, -2.24]]}, {"site": "S2", "mean": -2.22, "tensor": [[-2.33, 0.37, 0.66], [0.38, -2.22, 0.52], [0.32, 0.23, -2.11]]}, {"site": "S3", "mean": -2.16, "tensor": [[-1.93, -0.46, 0.16], [-0.35, -2.24, -0.39], [0.27, -0.45, -2.31]]}]}, "structure": {"cell": {"a": 5.636, "b": 5.672, "c": 6.837, "alpha": 112.42, "beta": 112.2, "gamma": 91.64}, "sites": [["Zn", "1a", 0, 0, 0], ["In", "1a", 0.5124, 0.4818, 0.9941], ["In", "1a", 0.7378, 0.2176, 0.4791], ["Te", "1a", 0.1402, 0.6466, 0.703], ["S", "1a", 0.3581, 0.3534, 0.2422], ["S", "1a", 0.6344, 0.0946, 0.7533], ["S", "1a", 0.8934, 0.8575, 0.2417]], "relaxed_in": "r²SCAN+rVV10", "starting_structure": "a calculated one from the Open Quantum Materials Database"}, "ground_state": {"method": "r²SCAN+rVV10", "program": "dft", "energy_above_hull_meV_per_atom": 46, "magnetic_order": "none"}, "notes_on_the_results": {"notes": ["Those differ slightly, which adds to the error of any difference between the runs, and can by itself fail a check.", "The field's first k-mesh was too coarse, so HSE06's response is from a finer one."]}, "run_times": {"this_property": ["HSE06 single point (7 atoms, 36 k-points): 12 s on 16 vCPUs (AMD EPYC).", "HSE06 DFPT permittivity and Born charges with their ground state (7 atoms, 36 k-points): 6.9 min on 16 vCPUs (AMD EPYC).", "HSE06 DFPT permittivity and Born charges with their ground state (7 atoms, 100 k-points, 384-point k-mesh for the field's response in a reduced basis, 800-point k-mesh for the sum of the electric susceptibility, 18-point k-mesh for the exact exchange in that response): 16 min on 32 vCPUs (AMD EPYC).", "r²SCAN DFPT permittivity and Born charges with their ground state (7 atoms, 36 k-points): 39 s on 16 vCPUs (AMD EPYC).", "r²SCAN DFPT permittivity and Born charges with their ground state (7 atoms, 96 k-points, 294-point k-mesh for the density and further k-points of its own for the field's response): 72 s on 16 vCPUs (AMD EPYC).", "Together these used 11 vCPU-hours."]}}